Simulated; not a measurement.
{"formula": "CmCl3", "space_group": "P6_3/m", "property": "lattice thermal conductivity", "of": {"temperature_K": 300}, "method": {"name": "the phonons' Boltzmann equation with three-phonon, four-phonon and isotope scattering but none by spins, and wave-like tunnelling between branches, on forces from r²SCAN", "program": "The DFT code, phono3py 4.13 and FourPhonon 1.3, with our own scripts for the force constants", "known_error": "In our test of r²SCAN near 300 K on 44 crystals that are bonded in three dimensions, it lay typically 13% above single crystals' measured values and 50% above polycrystals', and one in ten was off by a factor of 2. None of those was a metal or a magnet, or held hydrogen."}, "notes": ["The conductivity is a mean over directions, for the perfect lattice as it is at 0 K, whether or not that survives to this temperature.", "The force constants were fitted to the forces in 54 randomly displaced supercells, with Born charges found by perturbation theory with PBEsol+U, on the crystal as relaxed in that, with a U of 4 eV on Cm.", "The strongest bonds set the cubic forces' share, which says little of a loosely held atom.", "The carriers' medians are weighted by the heat that each mode carries, and that of the free path needn't be the product of the other two. These medians follow whichever modes still carry the heat, so more scattering can raise them.", "Branches are counted from the lowest at each wavevector.", "The phonons' mesh has 1,377 wavevectors, and a listed mode's share of the heat is that of all its equivalent wavevectors together. The modes nearest Γ also stand for the longer waves that the mesh misses, so their shares, and those of the lowest frequencies, depend on the mesh.", "Tunnelling between branches is in the conductivity, and is left out of the shares of the heat and of the medians.", "The heat capacity and the diffusivity too are the vibrations' alone.", "Cm is taken as one isotope, and the defects that radioactive decay leaves in a real crystal, which lower its conductivity, are left out.", "Wavevectors q are in the reciprocal axes of the conventional cell.", "The vibrations are calculated without spin–orbit coupling, which can shift them with such heavy atoms.", "We haven't tested the vibrations of any compound of Np, Pu, Am or Cm against measurement.", "The remaining notes are on the crystal's structure and ground state.", "Nearly all the compounds of Cm from which the hull is built are copies of like elements' compounds, so a missing competing phase is likelier than usual.", "The gap of a halide in r²SCAN is typically 25 to 35% too narrow, by our tests.", "With spin–orbit coupling a gap in r²SCAN is usually too narrow, so it needn't be nearer the real one than the gap without.", "r²SCAN can choose the wrong magnetic order, or give one to a crystal that really has none."], "caution": "Some of these results are doubtful; see the notes after them.", "structure": {"cell": {"a": 7.446, "c": 4.196}, "sites": [["Cm", "2c", "1/3", "2/3", 0.25], ["Cl", "6h", 0.3902, 0.0869, 0.25]], "relaxed_in": "r²SCAN", "starting_structure": "a measured one from the Crystallography Open Database"}, "values": {"conductivity_W_per_m_K": 2.0, "conductivity_by_axis_W_per_m_K": {"a": 1.6, "b": 1.6, "c": 2.8}, "isotopically_pure_conductivity_W_per_m_K": 2.0, "conductivity_in_100_nm_grains_W_per_m_K": 1.5, "conductivity_by_axis_within_one_100_nm_grain_W_per_m_K": {"a": 1.2, "b": 1.2, "c": 2.1}, "frequency_below_which_heat_is_carried_in_100_nm_grains_cm-1": {"50%": 45, "90%": 174}, "percent_of_heat_by_the_lowest_three_branches_in_100_nm_grains": 69, "lattice_thermal_diffusivity_mm2_per_s": 1.3, "isochoric_heat_capacity_MJ_per_m3_K": 1.56, "heat_carriers": {"median_free_path_nm": 20, "median_speed_km_per_s": 1.8, "median_lifetime_ps": 8.8, "percent_of_heat_capacity_that_carries_half_the_heat": 1.3}, "frequency_below_which_heat_is_carried_cm-1": {"50%": 37, "90%": 155}, "percent_of_heat_by_frequency_cm-1": {"0 to 20": 24, "20 to 40": 30, "40 to 60": 21, "60 to 80": 8, "80 to 100": 4, "100 to 120": 0, "120 to 140": 2, "140 to 160": 2, "160 to 180": 3, "180 to 200": 3, "over 200": 4}, "percent_of_heat_by_branch": {"1": 24, "2": 22, "3": 31, "4": 3, "5": 4, "6": 2, "7 to 24": 14}, "modes_that_carry_the_most_heat": [{"branch": 3, "at": "q = (1/9, 0, 1/17)", "equivalent_wavevectors": 12, "frequency_cm-1": 27, "speed_km_per_s": 3.6, "lifetime_ps": 25, "percent_of_heat": 5.0}, {"branch": 3, "at": "q = (1/9, 0, 0)", "equivalent_wavevectors": 6, "frequency_cm-1": 17, "speed_km_per_s": 3.0, "lifetime_ps": 58, "percent_of_heat": 4.9}, {"branch": 3, "at": "q = (0, 0, 1/17)", "equivalent_wavevectors": 2, "frequency_cm-1": 17, "speed_km_per_s": 3.6, "lifetime_ps": 92, "percent_of_heat": 3.2}, {"branch": 2, "at": "q = (1/9, 0, 0)", "equivalent_wavevectors": 6, "frequency_cm-1": 13, "speed_km_per_s": 2.3, "lifetime_ps": 63, "percent_of_heat": 3.1}, {"branch": 2, "at": "q = (1/9, 0, 1/17)", "equivalent_wavevectors": 12, "frequency_cm-1": 14, "speed_km_per_s": 2.0, "lifetime_ps": 50, "percent_of_heat": 3.1}, {"branch": 1, "at": "q = (1/9, 0, 0)", "equivalent_wavevectors": 6, "frequency_cm-1": 10, "speed_km_per_s": 1.6, "lifetime_ps": 86, "percent_of_heat": 2.2}, {"branch": 1, "at": "q = (1/9, 0, 1/17)", "equivalent_wavevectors": 12, "frequency_cm-1": 12, "speed_km_per_s": 1.6, "lifetime_ps": 49, "percent_of_heat": 1.9}, {"branch": 3, "at": "q = (1/9, 0, 2/17)", "equivalent_wavevectors": 12, "frequency_cm-1": 40, "speed_km_per_s": 3.4, "lifetime_ps": 12, "percent_of_heat": 1.7}], "heat_capacity_weighted_anharmonic_linewidth_percent_of_frequency": 3.1, "cubic_forces_at_classical_thermal_displacements_percent_of_harmonic": 16, "four_phonon_percent_of_heat_carrying_phonons_scattering": 5, "tunnelling_percent_of_conductivity": 10}, "ground_state": {"method": "r²SCAN", "program": "dft", "energy_above_hull_meV_per_atom": 0, "magnetic_order": "antiferromagnetic"}, "notes_on_the_results": {"notes": ["The forces are those of the antiferromagnetic state that was calculated, at 0 K. Its spins then have less symmetry than the crystal, so the fit averages the force constants over their domains, and misses the harmonic forces by 0.7%. Heat that the spins carry is left out, and so is their scattering of phonons. That scattering would lower the lattice's part, above all where the spins are disordered. In our test at 300 K, MnF₂, MnO and MnTe, and NiO and Fe₂O₃ with a U, came out at 0.7 to 1.4 times their measured conductivities, but Cr₂O₃ at 3.4 times.", "The conductivity would be 5% higher without four-phonon scattering, and unchanged in the relaxation-time approximation.", "Our own correction for the longest sound waves, which phono3py's mesh samples poorly, gives 10% of the conductivity.", "The grains' walls are taken to scatter every phonon. The conductivity in grains includes 0.20 W/(m K) of tunnelling, which was calculated again with the walls' scattering added to the modes' widths. The values by axis within one grain include tunnelling.", "Tunnelling isn't calculated again for the mean values without four-phonon scattering and with one isotope of each element, but is held at 0.20 W/(m K).", "By the fitted force constants, the lowest optical mode at Γ is 64 cm⁻¹, moving the atoms mostly along c, with 97% of its kinetic energy on Cm; and the lowest mode of the waves that double the cell, at M, is 29 cm⁻¹, moving the atoms mostly perpendicular to c, with 76% of its kinetic energy on Cm and 24% on Cl. Under 40 cm⁻¹ the fit can be off by tens of cm⁻¹, and can hide a weak instability. A mode can be low because its atoms are heavy, so these shares needn't show which atom is held most loosely.", "A separate calculation of its harmonic spectrum, by frozen waves, found no imaginary mode at its own wavevectors."]}, "run_times": {"this_property": ["Drawing of randomly displaced supercells: 1 s on 4 vCPUs (AMD EPYC).", "r²SCAN single point, 56 runs (spin-polarised): from 48 s (48 atoms, 4 k-points) to 4.2 min (80 atoms, 4 k-points) on 16 vCPUs (AMD EPYC), summing to 1.9 h.", "r²SCAN single point, 2 runs (48 atoms, 2 k-points, spin-polarised): 96 s to 1.8 min each on 4 vCPUs (AMD EPYC).", "PBEsol+U single point (16 atoms, 3×3×3 k-mesh, spin-polarised): 11 s on 4 vCPUs (AMD EPYC).", "PBEsol+U single point (16 atoms, 5×5×5 k-mesh, spin-polarised): 16 s on 16 vCPUs (AMD EPYC).", "PBEsol+U relaxation (16 atoms, 3×3×3 k-mesh, spin-polarised, 6 steps): 26 s on 16 vCPUs (AMD EPYC).", "PBEsol+U single point with band energies, 2 runs (16 atoms, 5×5×5 k-mesh, spin-polarised): 18 s (bands at 48 k-points) and 18 s (bands at 35 k-points) on 16 vCPUs (AMD EPYC).", "PBEsol+U DFPT permittivity and Born charges with their ground state (16 atoms, 3×3×3 k-mesh, 4×4×4 k-mesh for the field's response in a reduced basis, spin-polarised): 2.8 min on 16 vCPUs (AMD EPYC).", "phono3py and FourPhonon, phonon Boltzmann transport with three-phonon scattering and randomly sampled four-phonon processes, after a fit of force constants to given forces (8 atoms, 1,377 three-phonon q-points): 4.5 min on 16 vCPUs (AMD EPYC).", "Together these used 33 vCPU-hours."]}}